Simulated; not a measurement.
{"material": "amorphous SiO₂/largely crystalline HfO₂ with an oxide layer of 75% Mg and 25% Ga", "family": "dipole layers between amorphous silica and largely crystalline hafnia", "design": {"dopant": "Ga", "codopant": "Mg", "share": 75}, "added_cations_1e14_per_cm2": {"Ga": 1.81, "Mg": 5.44}, "method": "Learned potentials made this structure. NEP89 quenched the two films, and PET-MAD relaxed them, and then, with every mass set to 25 u, melted the middle of the stack at 5000 K, held it at 3200 K for 4.5 ps, cooled it to 1400 K in 9 ps and then to 100 K, and relaxed it. r²SCAN at 500 eV (PAW, Γ point, dipole correction) then relaxed it for up to 12 steps, towards 0.12 eV/Å. Atoms tagged 0 stayed where the potentials put them, and those tagged 2 moved as one body. The undoped stacks' and crystalline oxides' values were calculated beforehand in the DFT code, with the same PAW files. A threshold shift is the vacuum step of a blank, which is the same stack with a layer of HfO₂, less this stack's.", "check_against_measurements": "This method missed its check: for six elements, differences between mean shifts were 0.32 V off, where 0.25 was allowed and predicting no change gives 0.44. That supports a large change's direction, and not its size. The other quantities are unchecked. No measured shift was compared for Ga.", "limits": "There is no silicon channel, gate metal or fixed charge, and the layer was put at the interface by hand. The potentials have no explicit long-range electrostatics. PET-MAD's energies favour large dipoles more than r²SCAN's do, so it probably exaggerates differences between layers. The slab's free faces can set its gap. The melt's height is fixed by an assumed volume for each oxide, which the added thickness mostly repeats.", "note": "This is one small glass. Its step scatters from glass to glass by 0.6 to 1.2 V, depending on the layer, so only the mean of many is a prediction. A state's shares are as the DFT code divides it among the atoms, and another division would give other shares.", "zero_of_the_shifts": "The blank only adds HfO₂ to HfO₂, which should shift nothing, yet its vacuum step lies 0.26 ± 0.05 V from that of the stack with no layer, for an unknown cause. So the zero of these shifts is unsure by about that much, and those from the blank were mostly more negative than the measured ones. This layer's mean shift is negative from the blank and positive from the stack with no layer, so the calculation doesn't show which way it moves a threshold.", "threshold_shift_of_all_cells_V": {"mean": -0.257, "standard_error": 0.077, "cells": 128, "mean_from_the_stack_with_no_layer": 0.007}, "r2SCAN": {"vacuum_step_hafnia_less_silica_eV": -0.67, "slab_gap_eV": 4.197, "highest_filled_state_shares": {"Si": 0.0, "O": 0.95, "Hf": 0.05, "Mg": 0.0, "Ga": 0.0}, "lowest_empty_state_shares": {"Si": 0.12, "O": 0.59, "Hf": 0.08, "Mg": 0.08, "Ga": 0.13}, "threshold_shift_V": -1.422, "largest_force_left_eV_per_angstrom": 0.088, "dopants": {"Ga": {"effective_coordination_number": 3.94, "oxygen_bond_angstrom": 1.863, "share_of_its_oxygens_on_Si": 0.38, "share_of_its_oxygens_on_Hf": 0.62}, "Mg": {"effective_coordination_number": 4.1, "oxygen_bond_angstrom": 2.045, "share_of_its_oxygens_on_Si": 0.5, "share_of_its_oxygens_on_Hf": 0.55}}, "Si_O_Si_bridges": 42, "oxygens_on_one_Si": 12, "O_O_bonds": 0}, "structure_from_the_learned_potentials": {"cell_angstrom": [10.5, 10.5, 28.0], "elements": "Si O Si Si Si O O O O Si O O Si O O O O O Si O O Si O O Si Si O Si O Si O O O O Si O O Si O Si O O O Si Si O Si Si Si O Si O O O Si O O O O O O O O Si O O O O O Si O O O Hf Hf Hf Hf Hf Hf O Hf O Hf O O O O O Hf Hf O O O O Hf O O O Hf O O O O O Hf O O O O Hf Hf Hf Hf O O O O O O O O Hf O Hf O O O Hf O O O O Hf O O O O Hf O Hf O O Hf O Mg O Ga Ga Mg O O Mg O O O O Mg Mg O O Mg", "tags": "11110110001110111110001100100110001001000111100100111100011001000011011112122121111121212221122221111212121121221211221111211221112211222222122211111111111111111", "positions_angstrom": [[9.333, 8.404, 11.848], [10.166, 2.034, 11.912], [6.532, 7.415, 11.898], [2.652, 7.834, 9.459], [8.864, 7.868, 6.355], [0.654, 4.533, 12.042], [2.162, 7.214, 10.87], [5.533, 2.681, 6.692], [7.373, 4.471, 6.052], [2.384, 2.802, 8.908], [8.949, 1.245, 15.121], [9.218, 3.818, 10.304], [5.045, 4.788, 11.812], [10.433, 10.126, 8.583], [3.419, 9.367, 9.599], [8.756, 1.15, 9.826], [9.23, 8.085, 10.238], [3.164, 1.581, 9.68], [7.981, 7.454, 9.425], [9.747, 3.645, 5.404], [7.304, 3.575, 8.497], [9.928, 2.061, 5.784], [0.233, 6.968, 17.357], [1.015, 3.126, 14.863], [4.35, 5.27, 8.812], [6.373, 3.944, 7.203], [5.78, 1.697, 15.035], [0.784, 9.171, 7.571], [3.167, 4.187, 8.693], [4.572, 0.844, 14.306], [5.506, 3.211, 11.957], [6.188, 0.344, 5.674], [8.029, 0.079, 7.519], [1.421, 7.861, 8.257], [0.092, 3.422, 11.04], [2.064, 2.247, 7.445], [4.922, 0.519, 8.026], [5.833, 1.633, 11.707], [10.311, 8.581, 6.434], [8.949, 4.845, 6.185], [3.718, 6.763, 8.892], [1.452, 6.006, 14.101], [9.181, 10.054, 11.948], [8.523, 4.496, 9.035], [4.198, 0.336, 9.45], [1.906, 10.106, 6.888], [2.13, 1.106, 6.311], [8.911, 1.035, 11.426], [5.07, 1.144, 6.526], [5.334, 5.141, 7.544], [4.733, 8.309, 14.159], [5.393, 8.267, 12.665], [5.504, 0.799, 10.37], [7.924, 5.862, 9.59], [7.746, 10.481, 5.913], [3.649, 1.097, 5.728], [9.071, 6.394, 5.68], [5.065, 4.981, 10.213], [7.988, 7.738, 12.518], [9.815, 1.931, 7.413], [0.899, 1.515, 5.313], [5.52, 7.3, 15.198], [9.45, 4.824, 7.742], [9.256, 0.728, 8.352], [8.181, 7.773, 7.84], [7.981, 8.925, 5.474], [3.636, 5.16, 12.564], [7.484, 1.585, 12.128], [8.751, 1.072, 5.196], [9.627, 10.24, 15.259], [6.619, 7.837, 10.299], [1.107, 3.056, 9.85], [1.842, 9.344, 18.417], [7.07, 9.216, 22.375], [3.486, 5.058, 18.485], [8.82, 6.632, 21.276], [5.317, 1.38, 21.273], [1.789, 2.851, 16.803], [5.318, 6.629, 21.277], [9.057, 6.403, 15.42], [7.061, 5.009, 18.612], [7.316, 1.112, 17.179], [7.146, 5.366, 15.238], [5.328, 6.507, 19.065], [1.816, 0.01, 22.744], [0.154, 1.594, 17.255], [0.073, 5.223, 20.796], [1.83, 6.37, 19.22], [0.069, 9.218, 22.376], [1.818, 6.63, 21.28], [0.065, 10.472, 20.791], [8.971, 9.16, 18.765], [1.733, 3.959, 18.543], [3.566, 10.467, 20.789], [0.069, 3.966, 22.377], [7.07, 2.493, 20.985], [1.816, 2.816, 22.801], [3.371, 6.744, 17.18], [8.856, 7.906, 17.038], [8.487, 4.142, 14.185], [8.762, 6.405, 19.016], [8.82, 8.067, 22.803], [0.424, 10.151, 14.277], [5.318, 0.008, 22.746], [7.239, 10.393, 18.743], [0.07, 7.748, 20.985], [5.05, 9.809, 14.818], [1.76, 1.178, 19.231], [8.816, 0.009, 22.75], [3.537, 0.307, 18.608], [8.82, 1.38, 21.275], [3.569, 9.216, 22.374], [0.134, 10.487, 18.603], [1.818, 8.07, 22.804], [4.377, 9.268, 17.708], [3.044, 1.192, 14.421], [7.07, 10.466, 20.79], [3.568, 7.742, 20.988], [3.182, 7.995, 14.152], [6.904, 8.927, 17.336], [10.215, 9.593, 16.677], [5.277, 7.612, 17.317], [0.068, 2.5, 20.982], [8.82, 2.476, 17.368], [4.995, 0.779, 12.752], [7.069, 7.743, 20.986], [8.815, 5.258, 22.747], [10.334, 4.86, 14.789], [8.857, 1.212, 19.13], [10.311, 4.247, 16.762], [5.318, 2.816, 22.8], [3.565, 5.215, 20.794], [10.481, 5.255, 18.618], [5.248, 4.043, 18.306], [7.066, 5.217, 20.792], [3.568, 2.493, 20.986], [5.316, 5.258, 22.75], [3.567, 3.965, 22.377], [8.82, 2.817, 22.803], [1.816, 1.382, 21.272], [5.402, 0.898, 19.194], [5.319, 8.067, 22.8], [7.069, 3.964, 22.375], [1.818, 5.259, 22.756], [7.599, 2.366, 14.188], [5.386, 4.57, 14.924], [1.863, 5.975, 12.213], [1.882, 7.652, 17.867], [6.785, 10.316, 15.767], [7.378, 3.867, 16.653], [6.228, 5.835, 12.297], [1.203, 1.431, 13.92], [3.219, 4.284, 16.461], [0.122, 7.834, 12.542], [8.793, 3.866, 18.838], [3.435, 1.711, 17.16], [5.049, 3.131, 16.435], [1.285, 8.299, 13.97], [7.046, 6.381, 17.07], [8.364, 9.194, 15.207], [3.519, 5.409, 14.76]]}, "structure_after_r2SCAN": {"cell_angstrom": [10.5, 10.5, 28.0], "elements": "Si O Si Si Si O O O O Si O O Si O O O O O Si O O Si O O Si Si O Si O Si O O O O Si O O Si O Si O O O Si Si O Si Si Si O Si O O O Si O O O O O O O O Si O O O O O Si O O O Hf Hf Hf Hf Hf Hf O Hf O Hf O O O O O Hf Hf O O O O Hf O O O Hf O O O O O Hf O O O O Hf Hf Hf Hf O O O O O O O O Hf O Hf O O O Hf O O O O Hf O O O O Hf O Hf O O Hf O Mg O Ga Ga Mg O O Mg O O O O Mg Mg O O Mg", "tags": "11110110001110111110001100100110001001000111100100111100011001000011011112122121111121212221122221111212121121221211221111211221112211222222122211111111111111111", "positions_angstrom": [[9.303, 8.453, 11.819], [10.177, 2.088, 11.884], [6.493, 7.541, 11.803], [2.67, 7.864, 9.435], [8.864, 7.868, 6.355], [0.661, 4.609, 11.998], [2.17, 7.302, 10.856], [5.533, 2.681, 6.692], [7.373, 4.471, 6.052], [2.384, 2.802, 8.908], [9.013, 1.43, 14.819], [9.218, 3.86, 10.297], [5.079, 4.856, 11.783], [10.433, 10.126, 8.583], [3.436, 9.391, 9.584], [8.77, 1.199, 9.805], [9.219, 8.103, 10.217], [3.168, 1.592, 9.69], [7.979, 7.469, 9.408], [9.747, 3.645, 5.404], [7.304, 3.575, 8.497], [9.928, 2.061, 5.784], [0.337, 7.229, 17.089], [1.08, 3.329, 14.686], [4.35, 5.27, 8.812], [6.373, 3.944, 7.203], [5.826, 1.885, 14.826], [0.784, 9.171, 7.571], [3.167, 4.187, 8.693], [4.567, 1.037, 14.188], [5.603, 3.305, 11.934], [6.188, 0.344, 5.674], [8.029, 0.079, 7.519], [1.421, 7.861, 8.257], [0.095, 3.476, 11.02], [2.064, 2.247, 7.445], [4.922, 0.519, 8.026], [5.853, 1.718, 11.638], [10.311, 8.581, 6.434], [8.949, 4.845, 6.185], [3.718, 6.763, 8.892], [1.561, 6.168, 13.995], [9.17, 10.098, 11.895], [8.51, 4.517, 9.031], [4.217, 0.359, 9.453], [1.906, 10.106, 6.888], [2.13, 1.106, 6.311], [8.923, 1.083, 11.404], [5.07, 1.144, 6.526], [5.334, 5.141, 7.544], [4.729, 8.537, 13.972], [5.359, 8.469, 12.468], [5.554, 0.869, 10.302], [7.901, 5.878, 9.582], [7.746, 10.481, 5.913], [3.649, 1.097, 5.728], [9.071, 6.394, 5.68], [5.105, 4.99, 10.181], [7.935, 7.823, 12.468], [9.815, 1.931, 7.413], [0.899, 1.515, 5.313], [5.527, 7.488, 14.947], [9.45, 4.824, 7.742], [9.256, 0.728, 8.352], [8.181, 7.773, 7.84], [7.981, 8.925, 5.474], [3.649, 5.215, 12.476], [7.49, 1.635, 12.067], [8.751, 1.072, 5.196], [9.672, 10.428, 14.984], [6.603, 7.907, 10.204], [1.107, 3.076, 9.841], [1.916, 9.604, 18.114], [7.165, 9.502, 22.092], [3.571, 5.312, 18.246], [8.915, 6.918, 20.993], [5.413, 1.666, 20.99], [1.896, 3.05, 16.612], [5.413, 6.915, 20.994], [9.139, 6.592, 15.215], [7.153, 5.271, 18.353], [7.434, 1.372, 16.893], [7.221, 5.6, 14.982], [5.413, 6.785, 18.802], [1.912, 0.297, 22.462], [0.224, 1.818, 16.97], [0.168, 5.509, 20.514], [1.941, 6.658, 18.938], [0.164, 9.505, 22.093], [1.913, 6.916, 20.998], [0.161, 10.758, 20.509], [9.052, 9.43, 18.514], [1.816, 4.223, 18.318], [3.662, 10.754, 20.506], [0.164, 4.252, 22.095], [7.165, 2.779, 20.703], [1.912, 3.103, 22.518], [3.462, 6.963, 16.873], [8.923, 8.115, 16.827], [8.548, 4.346, 13.948], [8.851, 6.697, 18.706], [8.915, 8.354, 22.52], [0.482, 10.321, 14.026], [5.413, 0.295, 22.463], [7.326, 10.673, 18.465], [0.165, 8.035, 20.703], [5.084, 10.005, 14.668], [1.845, 1.456, 18.927], [8.912, 0.295, 22.467], [3.63, 0.548, 18.356], [8.915, 1.667, 20.992], [3.664, 9.502, 22.091], [0.214, 10.731, 18.322], [1.914, 8.356, 22.521], [4.428, 9.485, 17.479], [3.048, 1.403, 14.338], [7.166, 10.752, 20.507], [3.663, 8.028, 20.705], [3.178, 8.269, 13.97], [6.969, 9.186, 17.091], [10.26, 9.819, 16.413], [5.358, 7.858, 17.059], [0.163, 2.786, 20.7], [8.924, 2.753, 17.145], [4.892, 0.917, 12.613], [7.165, 8.029, 20.704], [8.911, 5.544, 22.464], [10.396, 5.043, 14.572], [8.945, 1.49, 18.862], [10.388, 4.472, 16.547], [5.414, 3.103, 22.517], [3.66, 5.502, 20.511], [10.585, 5.522, 18.354], [5.342, 4.316, 18.08], [7.161, 5.503, 20.509], [3.663, 2.78, 20.703], [5.412, 5.544, 22.467], [3.662, 4.251, 22.094], [8.915, 3.103, 22.52], [1.911, 1.668, 20.989], [5.498, 1.162, 18.907], [5.414, 8.354, 22.518], [7.164, 4.25, 22.092], [1.914, 5.546, 22.474], [7.628, 2.602, 14.023], [5.472, 4.752, 14.724], [1.908, 6.04, 12.149], [1.997, 7.913, 17.558], [6.881, 10.55, 15.511], [7.47, 4.111, 16.418], [6.199, 5.976, 12.239], [1.223, 1.626, 13.761], [3.304, 4.488, 16.264], [0.078, 7.857, 12.506], [8.886, 4.149, 18.613], [3.583, 1.96, 16.931], [5.147, 3.35, 16.239], [1.292, 8.473, 13.831], [7.115, 6.635, 16.8], [8.41, 9.386, 14.933], [3.612, 5.638, 14.656]]}, "run_times": ["melt and quench of 2 cells with the learned potential PET-MAD, 64 runs (161 atoms): 2,047 to 5,762 s each on 4 vCPUs (AMD EPYC, Intel Xeon).", "r²SCAN relaxation, 128 runs (161 atoms): 95 to 1,109 s each on 16 vCPUs (AMD EPYC, Intel Xeon).", "HSE06 single point, 4 runs (161 atoms): 437 to 727 s each on 16 vCPUs (AMD EPYC, Intel Xeon)."]}